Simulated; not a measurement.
{"formula": "Cs2SnI6", "space_group": "Fm-3m", "property": "cell", "units": {"volume": "Å³ per atom", "a": "Å"}, "notes": ["The measured volume is a single paper's, mostly at room temperature, and other papers' can differ from it by 1 or 2%.", "A calculated cell leaves out zero-point and thermal expansion, unless its method names them.", "The starting structure is a measured one from the Crystallography Open Database, with 9 atoms in the primitive cell.", "A method without structure_from relaxed the crystal itself. Its time sums all of its runs on this crystal, with any search of magnetic orders. A method with structure_from starts from that ground state, whose runs its time leaves out, and so does one with relaxed_again_from, which then relaxes the crystal by its own method. Runs on elements and free atoms, which many crystals share, are mostly left out too. Machines differ, so like runs' times can differ severalfold. K-points are counted before symmetry."], "calculated": {"the local density approximation": [{"method": "LDA", "program": "our DFT code", "values": {"volume": 39.9, "a": 11.283}, "vCPU_hours": 0.092, "longest_run": "Our DFT code, LDA relaxation (9 atoms, 5×5×5 k-mesh, 6 steps): 16 s on 4 vCPUs (Intel Xeon)"}], "GGAs": [{"method": "AM05", "program": "VASP 6.6.1", "values": {"volume": 47.22, "a": 11.935}}, {"method": "BLYP", "program": "our DFT code", "values": {"volume": 55.13, "a": 12.567}, "vCPU_hours": 0.077, "longest_run": "Our DFT code, BLYP relaxation (9 atoms, 5×5×5 k-mesh, 6 steps): 18 s on 4 vCPUs (Intel Xeon)"}, {"method": "PBE", "program": "VASP 6.6.1", "values": {"volume": 48.54, "a": 12.044}}, {"method": "PBE", "program": "our DFT code", "values": {"volume": 48.54, "a": 12.045}, "vCPU_hours": 0.058, "longest_run": "Our DFT code, PBE relaxation (9 atoms, 4×4×4 k-mesh, 6 steps): 14 s on 4 vCPUs (Intel Xeon)"}, {"method": "PBEsol", "program": "our DFT code", "values": {"volume": 42.82, "a": 11.552}, "vCPU_hours": 0.09, "longest_run": "Our DFT code, PBEsol single point with band energies (9 atoms, 5×5×5 k-mesh, bands at 83 k-points): 20 s on 4 vCPUs (Intel Xeon)"}, {"method": "PBEsol", "program": "VASP 6.6.1", "values": {"volume": 42.85, "a": 11.555}}, {"method": "revPBE", "program": "our DFT code", "values": {"volume": 55.9, "a": 12.625}, "vCPU_hours": 0.066, "longest_run": "Our DFT code, revPBE relaxation (9 atoms, 4×4×4 k-mesh, 6 steps): 17 s on 4 vCPUs (Intel Xeon)"}, {"method": "RPBE", "program": "our DFT code", "values": {"volume": 57.17, "a": 12.72}, "vCPU_hours": 0.068, "longest_run": "Our DFT code, RPBE relaxation (9 atoms, 4×4×4 k-mesh, 6 steps): 14 s on 4 vCPUs (Intel Xeon)"}], "GGAs with dispersion forces": [{"method": "BEEF-vdW", "program": "VASP 6.6.1", "values": {"volume": 50.4, "a": 12.196}}, {"method": "optB86b-vdW", "program": "VASP 6.6.1", "values": {"volume": 43.35, "a": 11.599}}, {"method": "optB88-vdW", "program": "VASP 6.6.1", "values": {"volume": 44.04, "a": 11.66}}, {"method": "PBE+D3", "program": "our DFT code", "values": {"volume": 43.79, "a": 11.638}, "vCPU_hours": 0.091, "longest_run": "Our DFT code, PBE+D3 single point with band energies (9 atoms, 5×5×5 k-mesh, bands at 83 k-points): 16 s on 4 vCPUs (Intel Xeon)"}, {"method": "rev-vdW-DF2", "program": "VASP 6.6.1", "values": {"volume": 43.56, "a": 11.618}}, {"method": "revPBE+D3", "program": "our DFT code", "values": {"volume": 44.45, "a": 11.697}, "vCPU_hours": 0.064, "longest_run": "Our DFT code, revPBE+D3 relaxation (9 atoms, 4×4×4 k-mesh, 5 steps): 13 s on 4 vCPUs (Intel Xeon)"}, {"method": "rVV10", "program": "VASP 6.6.1", "values": {"volume": 44.0, "a": 11.657}}, {"method": "vdW-DF-cx", "program": "VASP 6.6.1", "values": {"volume": 42.86, "a": 11.556}}, {"method": "vdW-DF2", "program": "VASP 6.6.1", "values": {"volume": 48.79, "a": 12.065}}, {"method": "vdW-DF3-opt2", "program": "VASP 6.6.1", "values": {"volume": 42.86, "a": 11.555}}], "meta-GGAs": [{"method": "LAK", "program": "VASP 6.6.1", "values": {"volume": 46.34, "a": 11.86}}, {"method": "MS2", "program": "VASP 6.6.1", "values": {"volume": 46.36, "a": 11.862}}, {"method": "r²SCAN", "program": "our DFT code", "values": {"volume": 46.1, "a": 11.839}, "vCPU_hours": 0.071, "longest_run": "Our DFT code, r²SCAN relaxation (9 atoms, 4×4×4 k-mesh, 6 steps): 16 s on 4 vCPUs (Intel Xeon)"}, {"method": "r²SCAN", "program": "VASP 6.6.1", "values": {"volume": 46.11, "a": 11.84}}, {"method": "r²SCAN", "program": "ABINIT 10.8.3", "values": {"volume": 46.16, "a": 11.845}}, {"method": "r²SCAN+D3", "program": "our DFT code", "values": {"volume": 44.25, "a": 11.679}, "vCPU_hours": 0.074, "longest_run": "Our DFT code, r²SCAN+D3 relaxation (9 atoms, 4×4×4 k-mesh, 5 steps): 16 s on 4 vCPUs (Intel Xeon)"}, {"method": "r²SCAN+D4", "program": "our DFT code", "values": {"volume": 44.83, "a": 11.73}, "vCPU_hours": 0.072, "longest_run": "Our DFT code, r²SCAN+D4 relaxation (9 atoms, 4×4×4 k-mesh, 4 steps): 14 s on 4 vCPUs (Intel Xeon)"}, {"method": "r²SCAN+rVV10", "program": "our DFT code", "values": {"volume": 43.51, "a": 11.613}, "vCPU_hours": 0.11, "longest_run": "Our DFT code, r²SCAN+rVV10 relaxation (9 atoms, 4×4×4 k-mesh, 5 steps): 18 s on 4 vCPUs (Intel Xeon)"}, {"method": "SCAN", "program": "VASP 6.6.1", "values": {"volume": 45.35, "a": 11.775}}], "hybrid functionals": [{"method": "B3LYP", "program": "our DFT code", "values": {"volume": 52.22, "a": 12.342}, "vCPU_hours": 0.47, "longest_run": "Our DFT code, B3LYP relaxation (9 atoms, 3×3×3 k-mesh, 5 steps): 78 s on 16 vCPUs (Intel Xeon)"}, {"method": "HSE06", "program": "our DFT code", "values": {"volume": 47.49, "a": 11.957}, "vCPU_hours": 0.52, "longest_run": "Our DFT code, HSE06 relaxation (9 atoms, 3×3×3 k-mesh, 5 steps): 62 s on 16 vCPUs (Intel Xeon)"}, {"method": "HSE06", "program": "VASP 6.6.1", "values": {"volume": 47.42, "a": 11.951}}, {"method": "HSE06+D3", "program": "our DFT code", "values": {"volume": 41.86, "a": 11.464}, "vCPU_hours": 0.5, "longest_run": "Our DFT code, HSE06+D3 relaxation (9 atoms, 3×3×3 k-mesh, 5 steps): 31 s on 16 vCPUs (AMD EPYC)"}, {"method": "HSEsol", "program": "our DFT code", "values": {"volume": 43.52, "a": 11.615}, "vCPU_hours": 0.71, "longest_run": "Our DFT code, HSEsol relaxation (9 atoms, 3×3×3 k-mesh, 5 steps): 97 s on 16 vCPUs (AMD EPYC)"}, {"method": "PBE0", "program": "our DFT code", "values": {"volume": 47.29, "a": 11.941}, "vCPU_hours": 0.72, "longest_run": "Our DFT code, PBE0 relaxation (9 atoms, 3×3×3 k-mesh, 5 steps): 95 s on 16 vCPUs (Intel Xeon)"}, {"method": "r²SCAN0", "program": "our DFT code", "values": {"volume": 45.65, "a": 11.801}, "vCPU_hours": 0.38, "longest_run": "Our DFT code, r²SCAN0 single point (9 atoms, 4×4×4 k-mesh): 34 s on 16 vCPUs (AMD EPYC)"}, {"method": "r²SCANh", "program": "our DFT code", "values": {"volume": 45.93, "a": 11.825}, "vCPU_hours": 0.42, "longest_run": "Our DFT code, r²SCANh relaxation (9 atoms, 3×3×3 k-mesh, 4 steps): 45 s on 16 vCPUs (AMD EPYC)"}]}, "without_a_value": [{"methods": ["revTPSS in VASP"], "why": "Our set-up doesn't run it."}, {"methods": ["r²SCAN-L in VASP"], "why": "Our set-up doesn't run it."}, {"methods": ["OFR2 in VASP"], "why": "Our set-up doesn't run it."}]}